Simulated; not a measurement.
{"series": "The ions of MoOₙF2, in the gas", "what_changes": "the number of O ligands, n", "about": "These values are gathered from the members' own records, and the series may have further members that aren't given here. A pair of members is compared in the methods that have both. The methods disagree on it if two put it in opposite orders, each by more than any stated margin, and it's otherwise too close to tell if one is within that margin. Signs are counted likewise. A percentage is null where the mean size is within the margin. Agreement between methods doesn't show that they're right.", "quantities": [{"quantity": "the vertical ionisation energy, in eV", "methods_and_checks": ["Single points in PySCF, in a triple-zeta basis with diffuse functions (quadruple zeta for CCSD(T)), on ωB97X-D3(BJ) structures, with a shared spin–orbit shift and, unless the value is vertical, zero-point energy. A member may never have been made. The check that follows covers only the members that are marked as within it. On 24 measured vertical ionisation energies of transition metals' compounds (d⁰ and d¹⁰ halides and oxides, metallocenes and two carbonyls), ωB97M-V is off by a mean of 0.22 eV (2.3%), which passes the limit of 5% that was set beforehand, as do its trends."], "members": [{"member": "MoF2", "ωB97M-V": 8.83, "PBE0-D3(BJ)": 8.97, "r²SCAN-D4": 9.04, "B2GP-PLYP-D3(BJ)": 8.9, "CCSD(T)": 8.99}, {"member": "MoOF2", "ωB97M-V": 10.11, "PBE0-D3(BJ)": 10.1, "r²SCAN-D4": 9.79, "B2GP-PLYP-D3(BJ)": 9.95, "CCSD(T)": 9.96}, {"member": "MoO2F2", "note": "In the reference determinant of B2GP-PLYP-D3(BJ), MoO2F2⁺ at the neutral's structure is a mixture of spins (⟨S²⟩ is 0.97, against 0.75 for a pure doublet), which makes B2GP-PLYP-D3(BJ) less sure.", "ωB97M-V": 12.47, "PBE0-D3(BJ)": 12.32, "r²SCAN-D4": 12.19, "B2GP-PLYP-D3(BJ)": 13.01, "CCSD(T)": 12.62}], "agreement": {"margin": 0.05, "all methods": {"on_each_member's_sign": {"agree": 3, "disagree": 0}, "on_each_pair's_order": {"agree": 3, "disagree": 0}}, "PBE0-D3(BJ) against ωB97M-V": {"on_each_member's_sign": {"agree": 3, "disagree": 0}, "on_each_pair's_order": {"agree": 3, "disagree": 0}, "mean_difference": -0.00667, "mean_absolute_difference_as_percent_of_the_mean_size": 1.0, "mean_absolute_difference_in_changes_between_members_as_percent_of_their_mean_size": 8.0}, "r²SCAN-D4 against ωB97M-V": {"on_each_member's_sign": {"agree": 3, "disagree": 0}, "on_each_pair's_order": {"agree": 3, "disagree": 0}, "mean_difference": -0.13, "mean_absolute_difference_as_percent_of_the_mean_size": 2.6, "mean_absolute_difference_in_changes_between_members_as_percent_of_their_mean_size": 14.6}, "B2GP-PLYP-D3(BJ) against ωB97M-V": {"on_each_member's_sign": {"agree": 3, "disagree": 0}, "on_each_pair's_order": {"agree": 3, "disagree": 0}, "mean_difference": 0.15, "mean_absolute_difference_as_percent_of_the_mean_size": 2.5, "mean_absolute_difference_in_changes_between_members_as_percent_of_their_mean_size": 19.2}, "CCSD(T) against ωB97M-V": {"on_each_member's_sign": {"agree": 3, "disagree": 0}, "on_each_pair's_order": {"agree": 3, "disagree": 0}, "mean_difference": 0.0533, "mean_absolute_difference_as_percent_of_the_mean_size": 1.5, "mean_absolute_difference_in_changes_between_members_as_percent_of_their_mean_size": 8.5}}}, {"quantity": "the adiabatic ionisation energy, in eV", "methods_and_checks": ["Single points in PySCF, in a triple-zeta basis with diffuse functions (quadruple zeta for CCSD(T)), on ωB97X-D3(BJ) structures, with a shared spin–orbit shift and, unless the value is vertical, zero-point energy. A member may never have been made. Each ion has the lowest form that any start reached. Other isomers weren't searched for, and may lie lower. The check that follows covers only the members that are marked as within it. On 23 measured adiabatic ionisation energies of transition metals' compounds (small oxides, carbonyls, Cp compounds and three monofluorides), ωB97M-V is off by a mean of 0.22 eV (2.9%), which passes the limit of 5% that was set beforehand, as do its trends."], "members": [{"member": "MoF2", "ωB97M-V": 8.67, "PBE0-D3(BJ)": 8.78, "r²SCAN-D4": 8.89, "B2GP-PLYP-D3(BJ)": 8.75, "CCSD(T)": 8.84}, {"member": "MoOF2", "ωB97M-V": 9.61, "PBE0-D3(BJ)": 9.57, "r²SCAN-D4": 9.33, "B2GP-PLYP-D3(BJ)": 9.41, "CCSD(T)": 9.54}, {"member": "MoO2F2", "note": "In the reference determinant of B2GP-PLYP-D3(BJ), MoO2F2⁺ is a mixture of spins (⟨S²⟩ is 0.94, against 0.75 for a pure doublet), which makes B2GP-PLYP-D3(BJ) less sure.", "ωB97M-V": 12.1, "PBE0-D3(BJ)": 11.97, "r²SCAN-D4": 11.86, "B2GP-PLYP-D3(BJ)": 12.55, "CCSD(T)": 12.25}], "agreement": {"margin": 0.05, "all methods": {"on_each_member's_sign": {"agree": 3, "disagree": 0}, "on_each_pair's_order": {"agree": 3, "disagree": 0}}, "PBE0-D3(BJ) against ωB97M-V": {"on_each_member's_sign": {"agree": 3, "disagree": 0}, "on_each_pair's_order": {"agree": 3, "disagree": 0}, "mean_difference": -0.02, "mean_absolute_difference_as_percent_of_the_mean_size": 0.9, "mean_absolute_difference_in_changes_between_members_as_percent_of_their_mean_size": 7.0}, "r²SCAN-D4 against ωB97M-V": {"on_each_member's_sign": {"agree": 3, "disagree": 0}, "on_each_pair's_order": {"agree": 3, "disagree": 0}, "mean_difference": -0.1, "mean_absolute_difference_as_percent_of_the_mean_size": 2.4, "mean_absolute_difference_in_changes_between_members_as_percent_of_their_mean_size": 14.6}, "B2GP-PLYP-D3(BJ) against ωB97M-V": {"on_each_member's_sign": {"agree": 3, "disagree": 0}, "on_each_pair's_order": {"agree": 3, "disagree": 0}, "mean_difference": 0.11, "mean_absolute_difference_as_percent_of_the_mean_size": 2.4, "mean_absolute_difference_in_changes_between_members_as_percent_of_their_mean_size": 19.0}, "CCSD(T) against ωB97M-V": {"on_each_member's_sign": {"agree": 3, "disagree": 0}, "on_each_pair's_order": {"agree": 3, "disagree": 0}, "mean_difference": 0.0833, "mean_absolute_difference_as_percent_of_the_mean_size": 1.3, "mean_absolute_difference_in_changes_between_members_as_percent_of_their_mean_size": 7.0}}}, {"quantity": "the adiabatic electron affinity, in eV", "methods_and_checks": ["Single points in PySCF, in a triple-zeta basis with diffuse functions (quadruple zeta for CCSD(T)), on ωB97X-D3(BJ) structures, with a shared spin–orbit shift and, unless the value is vertical, zero-point energy. A member may never have been made. Each ion has the lowest form that any start reached. Other isomers weren't searched for, and may lie lower. The check that follows covers only the members that are marked as within it. On 36 measured adiabatic electron affinities of transition metals' compounds (mostly oxides and carbonyls, with only two halides), ωB97M-V is off by a mean of 0.20 eV (9.8%), which passes the limit of 12% that was set beforehand, as do its trends."], "members": [{"member": "MoF2", "note": "The quartet of MoF2⁻ lies too close to its sextet to be sure of its spin.", "ωB97M-V": 1.29, "PBE0-D3(BJ)": 1.39, "r²SCAN-D4": 1.34, "B2GP-PLYP-D3(BJ)": 1.36, "CCSD(T)": 1.43}, {"member": "MoOF2", "ωB97M-V": 1.73, "PBE0-D3(BJ)": 1.55, "r²SCAN-D4": 1.52, "B2GP-PLYP-D3(BJ)": 1.66, "CCSD(T)": 1.73}, {"member": "MoO2F2", "ωB97M-V": 2.19, "PBE0-D3(BJ)": 2.04, "r²SCAN-D4": 1.85, "B2GP-PLYP-D3(BJ)": 1.85, "CCSD(T)": 2.02}], "agreement": {"margin": 0.05, "all methods": {"on_each_member's_sign": {"agree": 3, "disagree": 0}, "on_each_pair's_order": {"agree": 3, "disagree": 0}}, "PBE0-D3(BJ) against ωB97M-V": {"on_each_member's_sign": {"agree": 3, "disagree": 0}, "on_each_pair's_order": {"agree": 3, "disagree": 0}, "mean_difference": -0.0767, "mean_absolute_difference_as_percent_of_the_mean_size": 8.3, "mean_absolute_difference_in_changes_between_members_as_percent_of_their_mean_size": 31.1}, "r²SCAN-D4 against ωB97M-V": {"on_each_member's_sign": {"agree": 3, "disagree": 0}, "on_each_pair's_order": {"agree": 3, "disagree": 0}, "mean_difference": -0.167, "mean_absolute_difference_as_percent_of_the_mean_size": 11.5, "mean_absolute_difference_in_changes_between_members_as_percent_of_their_mean_size": 43.3}, "B2GP-PLYP-D3(BJ) against ωB97M-V": {"on_each_member's_sign": {"agree": 3, "disagree": 0}, "on_each_pair's_order": {"agree": 3, "disagree": 0}, "mean_difference": -0.113, "mean_absolute_difference_as_percent_of_the_mean_size": 9.2, "mean_absolute_difference_in_changes_between_members_as_percent_of_their_mean_size": 45.6}, "CCSD(T) against ωB97M-V": {"on_each_member's_sign": {"agree": 3, "disagree": 0}, "on_each_pair's_order": {"agree": 3, "disagree": 0}, "mean_difference": -0.01, "mean_absolute_difference_as_percent_of_the_mean_size": 6.0, "mean_absolute_difference_in_changes_between_members_as_percent_of_their_mean_size": 34.4}}}, {"quantity": "the peak of the total cross section for ionisation by electrons, in Å²", "methods_and_checks": ["The binary-encounter-Bethe (BEB) model, on PySCF's Hartree–Fock orbitals with its threshold moved to DFT's ionisation energy, or on G₀W₀'s levels from ωB97X-D3(BJ). Both have core potentials beyond Ne. On 1 measured peak cross section of a transition metal's compound, BEB on Hartree–Fock's levels is off by 0.30 Å² (2.0%), but that is too few to judge."], "members": [{"member": "MoF2", "BEB on Hartree–Fock's levels": 6.38, "BEB on G₀W₀'s levels": 7.78}, {"member": "MoOF2", "BEB on Hartree–Fock's levels": 6.9, "BEB on G₀W₀'s levels": 8.35}, {"member": "MoO2F2", "BEB on Hartree–Fock's levels": 7.53, "BEB on G₀W₀'s levels": 9.1}], "agreement": {"BEB on G₀W₀'s levels against BEB on Hartree–Fock's levels": {"on_each_member's_sign": {"agree": 3, "disagree": 0}, "on_each_pair's_order": {"agree": 3, "disagree": 0}, "mean_difference": 1.47, "mean_absolute_difference_as_percent_of_the_mean_size": 21.2, "mean_absolute_difference_in_changes_between_members_as_percent_of_their_mean_size": 14.8}}}, {"quantity": "the mean static electronic polarisability, in Å³", "methods_and_checks": ["ωB97M-V without its VV10 term, in PySCF, with all electrons in x2c-TZVPPall and diffuse functions. The polarisability is the electronic part alone, from the dipole in small static fields. The check that follows covers only the members that are marked as within it. On 16 measured polarisabilities (of hydrides, halides, three metallocenes and OsO4), ωB97M-V is off by a mean of 0.31 Å³ (3.6%), which passes the limit of 6% that was set beforehand, as do its trends."], "members": [{"member": "MoF2", "ωB97M-V": 6.54}, {"member": "MoOF2", "ωB97M-V": 5.75}, {"member": "MoO2F2", "ωB97M-V": 6.16}]}]}